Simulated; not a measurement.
{"formula": "MnFeCoGa", "space_group": "Pmmm", "property": "electric field gradients and quadrupole couplings", "method": {"name": "r²SCAN", "program": "dft", "known_error": "In our tests on 74 crystals, none a known magnet or with a U, 83 quadrupole couplings lay typically 10% from the measured ones, but small ones can be far off, and in four salts with nearly degenerate d orbitals Fe's Mössbauer splittings were mostly 1.6 to 3 times too large."}, "notes": ["The gradients are for atoms at rest. Vzz is the tensor's principal value of largest size. A coupling is the size of eQVzz/h, for the isotope's tabulated quadrupole moment Q (Stone, IAEA, INDC(NDS)-0833, 2021).", "The gradients are those of the magnetic state, whose order, uneven filling of the orbitals or slight distortion can give a site a gradient or an asymmetry that the structure's symmetry forbids. Where it makes a site's atoms differ, the largest is given. An NQR line leaves out the hyperfine field of that order, which would split it.", "The remaining notes are on the crystal's structure and ground state.", "r²SCAN puts the magnetic metals Cr, Fe and Co too low in energy beside many of their compounds, so one that has been made can seem unstable, most of all where that element is among its competing phases.", "r²SCAN can give a metal moments that are too large, or that the real one lacks, and can choose the wrong order."], "caution": "Some of these results are doubtful; see the notes after them.", "values": {"sites": {"Mn": {"Vzz_1e21_V_per_m2": -4.35, "asymmetry": 0.31, "isotope": "55Mn", "quadrupole_coupling_size_MHz": 34.7, "highest_NQR_line_MHz": 10.2}, "Fe": {"Vzz_1e21_V_per_m2": -7.48, "asymmetry": 0.66}, "Co": {"Vzz_1e21_V_per_m2": -1.8, "asymmetry": 0.31, "isotope": "59Co", "quadrupole_coupling_size_MHz": 18.3, "highest_NQR_line_MHz": 3.89}, "Ga": {"Vzz_1e21_V_per_m2": 0.79, "asymmetry": 0.76, "Vzz_axis": "along b", "isotope": "69Ga", "quadrupole_coupling_size_MHz": 3.25, "highest_NQR_line_MHz": 1.78}}}, "structure": {"cell": {"a": 3.774, "b": 3.768, "c": 3.489}, "sites": [["Mn", "1a", 0, 0, 0], ["Fe", "1f", 0.5, 0.5, 0], ["Co", "1g", 0, 0.5, 0.5], ["Ga", "1d", 0.5, 0, 0.5]], "relaxed_in": "r²SCAN", "starting_structure": "a calculated one from the Alexandria database"}, "ground_state": {"method": "r²SCAN", "program": "dft", "energy_above_hull_meV_per_atom": 57, "magnetic_order": "ferromagnetic"}, "notes_on_the_results": {"notes": ["By Löwdin's projections, Ga's p orbital along the axis of Vzz holds 0.97 electrons, and the two across it 0.95 each on average. These counts move charge from anions to cations, so they compare only between sites with like neighbours, and to about 0.03 electron. In our tests an imbalance of under 0.2 electron followed the gradient poorly.", "At Mn, Fe and Co, a coarser mesh of k-points may change the gradient by up to a quarter, or by 0.04 × 10²¹ V/m² where it is small."]}, "run_times": {"this_property": ["r²SCAN single point with electric field gradients, 2 runs (4 atoms, spin-polarised): 80 s (8,092 k-points) and 3.1 min (19,404 k-points) on 16 vCPUs (Intel Xeon).", "r²SCAN single point (4 atoms, 4,312 k-points, spin-polarised): 47 s on 16 vCPUs (Intel Xeon).", "Together these used 83 vCPU-minutes."]}}